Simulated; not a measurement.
{"formula": "RbDy(SO4)2", "space_group": "Pnna", "property": "lattice thermal conductivity", "of": {"temperature_K": 300}, "method": {"name": "the phonons' Boltzmann equation with three-phonon, four-phonon and isotope scattering, and wave-like tunnelling between branches, on forces from r²SCAN", "program": "Our DFT code, phono3py 4.13 and FourPhonon 1.3, with our own scripts for the force constants", "known_error": "In our test of r²SCAN near 300 K on 44 crystals that are bonded in three dimensions, it lay typically 13% above single crystals' measured values and 50% above polycrystals', and one in ten was off by a factor of 2."}, "notes": ["The crystal is taken as perfectly ordered, and any mixing of its elements on one kind of site, as in a solid solution, would usually lower the conductivity, and greatly if their masses differ widely.", "The conductivity is a mean over directions, for the perfect lattice as it is at 0 K, whether or not that survives to this temperature.", "The force constants were fitted to the forces in 36 randomly displaced supercells, with Born charges found by perturbation theory in our DFT code with r²SCAN.", "The strongest bonds set the cubic forces' share, which says little of a loosely held atom.", "The carriers' medians are weighted by the heat that each mode carries, and that of the free path needn't be the product of the other two. These medians follow whichever modes still carry the heat, so more scattering can raise them.", "The carriers' speed along a direction is only its part that way, and the figures that name no direction are of the mean.", "Branches are counted from the lowest at each wavevector.", "The phonons' mesh has 105 wavevectors, and a listed mode's share of the heat is that of all its equivalent wavevectors together. The modes nearest Γ also stand for the longer waves that the mesh misses, so their shares, and those of the lowest frequencies, depend on the mesh.", "Tunnelling between branches is in the conductivity, and is left out of the shares of the heat and of the medians.", "The 4f levels of Dy, which scatter phonons and hold heat in a real crystal, are left out.", "Wavevectors q are in the reciprocal axes of the conventional cell.", "Our tests of these vibrations against measurement had no crystal with a partly filled 4f shell in the core.", "The remaining notes are on the crystal's structure and ground state.", "Dy is calculated as trivalent, with its 4f electrons held in the core, so their moment and levels are left out. Its PAW file is pslibrary's, regenerated with an added f projector that was set by agreement with VASP.", "The gap in r²SCAN is usually too narrow, but the 4f levels that are left out, above all Pr's and Tb's, can really lie inside a wide gap, and make the real one narrower still."], "caution": "The crystal's structure or ground state is in some doubt; see the notes after the results.", "structure": {"cell": {"a": 9.452, "b": 13.152, "c": 5.303}, "sites": [["Rb", "4d", 0.0778, 0.25, 0.25], ["Dy", "4c", 0.25, 0, 0.6722], ["S", "8e", 0.086, 0.5845, 0.2645], ["O", "8e", 0.0655, 0.1124, 0.7819], ["O", "8e", 0.1011, 0.0234, 0.3125], ["O", "8e", 0.153, 0.6017, 0.5126], ["O", "8e", 0.1572, 0.6446, 0.0641]], "relaxed_in": "r²SCAN", "starting_structure": "a calculated one from the Materials Project"}, "values": {"conductivity_W_per_m_K": 1.8, "conductivity_by_axis_W_per_m_K": {"a": 2.0, "b": 0.64, "c": 2.7}, "isotopically_pure_conductivity_W_per_m_K": 1.8, "conductivity_in_100_nm_grains_W_per_m_K": 1.5, "conductivity_by_axis_within_one_100_nm_grain_W_per_m_K": {"a": 1.7, "b": 0.55, "c": 2.2}, "frequency_below_which_heat_is_carried_in_100_nm_grains_cm-1": {"50%": 51, "90%": 143}, "percent_of_heat_by_the_lowest_three_branches_in_100_nm_grains": 44, "lattice_thermal_diffusivity_mm2_per_s": 0.89, "isochoric_heat_capacity_MJ_per_m3_K": 2.01, "heat_carriers": {"median_free_path_nm": 17, "median_speed_km_per_s": 2.0, "median_lifetime_ps": 8.1, "percent_of_heat_capacity_that_carries_half_the_heat": 1.1}, "heat_carriers_along_the_best_direction": {"median_speed_km_per_s": 1.8, "median_lifetime_ps": 7.6, "percent_of_heat_capacity_that_carries_half_the_heat": 0.73}, "heat_carriers_along_the_worst_direction": {"median_speed_km_per_s": 1.2, "median_lifetime_ps": 10, "percent_of_heat_capacity_that_carries_half_the_heat": 0.34}, "frequency_below_which_heat_is_carried_cm-1": {"50%": 48, "90%": 129}, "percent_of_heat_by_frequency_cm-1": {"0 to 40": 34, "40 to 60": 40, "60 to 80": 9, "80 to 100": 5, "100 to 120": 1, "120 to 140": 2, "140 to 160": 1, "160 to 180": 2, "180 to 200": 1, "over 200": 4}, "percent_of_heat_by_branch": {"1": 17, "2": 19, "3": 11, "4": 10, "5": 14, "6": 3, "7 to 144": 25}, "modes_that_carry_the_most_heat": [{"branch": 4, "at": "q = (0, 0, 1/7)", "equivalent_wavevectors": 2, "frequency_cm-1": 44, "speed_km_per_s": 4.4, "lifetime_ps": 15, "percent_of_heat": 4.8}, {"branch": 5, "at": "q = (0, 1/3, 1/7)", "equivalent_wavevectors": 4, "frequency_cm-1": 48, "speed_km_per_s": 3.9, "lifetime_ps": 10, "percent_of_heat": 4.1}, {"branch": 3, "at": "q = (1/5, 0, 0)", "equivalent_wavevectors": 2, "frequency_cm-1": 31, "speed_km_per_s": 4.3, "lifetime_ps": 16, "percent_of_heat": 3.3}, {"branch": 5, "at": "q = (1/5, 1/3, 1/7)", "equivalent_wavevectors": 8, "frequency_cm-1": 57, "speed_km_per_s": 3.0, "lifetime_ps": 7.3, "percent_of_heat": 3.0}, {"branch": 5, "at": "q = (1/5, 0, 1/7)", "equivalent_wavevectors": 4, "frequency_cm-1": 55, "speed_km_per_s": 4.0, "lifetime_ps": 7.2, "percent_of_heat": 2.8}, {"branch": 5, "at": "q = (1/5, 1/3, 0)", "equivalent_wavevectors": 4, "frequency_cm-1": 37, "speed_km_per_s": 3.3, "lifetime_ps": 10, "percent_of_heat": 2.8}, {"branch": 2, "at": "q = (1/5, 1/3, 1/7)", "equivalent_wavevectors": 8, "frequency_cm-1": 34, "speed_km_per_s": 2.3, "lifetime_ps": 11, "percent_of_heat": 2.7}, {"branch": 2, "at": "q = (1/5, 0, 0)", "equivalent_wavevectors": 2, "frequency_cm-1": 23, "speed_km_per_s": 3.1, "lifetime_ps": 24, "percent_of_heat": 2.7}], "heat_capacity_weighted_anharmonic_linewidth_percent_of_frequency": 2.2, "cubic_forces_at_classical_thermal_displacements_percent_of_harmonic": 14, "four_phonon_percent_of_heat_carrying_phonons_scattering": 10, "tunnelling_percent_of_conductivity": 14}, "ground_state": {"method": "r²SCAN", "program": "our DFT code", "energy_above_hull_meV_per_atom": 0, "magnetic_order_without_4f_moments": "none"}, "notes_on_the_results": {"notes": ["The conductivity would be 11% higher without four-phonon scattering, and 1% lower in the relaxation-time approximation.", "Our own correction for the longest sound waves, which phono3py's mesh samples poorly, gives 13% of the conductivity.", "The grains' walls are taken to scatter every phonon. The conductivity in grains includes 0.24 W/(m K) of tunnelling, which was calculated again with the walls' scattering added to the modes' widths. The values by axis within one grain include tunnelling.", "Tunnelling isn't calculated again for the mean values without four-phonon scattering and with one isotope of each element, but is held at 0.24 W/(m K).", "By the fitted force constants, the lowest optical mode at Γ is 31 cm⁻¹, moving the atoms mostly along a, with 46% of its kinetic energy on Dy, 35% on O and 17% on S; and the lowest mode of the waves that double the cell, at q = (0, 1/2, 0), is 20 cm⁻¹, moving the atoms mostly along a, with 40% of its kinetic energy on Dy, 31% on O, 15% on S and 14% on Rb. Under 40 cm⁻¹ the fit can be off by tens of cm⁻¹, and can hide a weak instability. A mode can be low because its atoms are heavy, so these shares needn't show which atom is held most loosely.", "A separate calculation of its harmonic spectrum, by frozen waves, found no imaginary mode at its own wavevectors.", "The remaining notes are on the crystal's structure and ground state.", "Learned potentials relaxed some other structures of this formula and put them higher, and DFT didn't calculate them, so one may still be lower."]}, "run_times": {"this_property": ["Drawing of randomly displaced supercells: 3 s on 4 vCPUs (AMD EPYC).", "Our DFT code, r²SCAN single point, 40 runs: from 13 s (144 atoms, 2 k-points) to 77 s (240 atoms, 4 k-points) on 16 vCPUs, summing to 20 min.", "Our DFT code, r²SCAN DFPT permittivity and Born charges with their ground state (48 atoms, 16 k-points): 6.0 min on 16 vCPUs (Intel Xeon).", "phono3py and FourPhonon, phonon Boltzmann transport with three-phonon scattering and randomly sampled four-phonon processes, after a fit of force constants to given forces (48 atoms, 105 three-phonon q-points): 10 min on 16 vCPUs (AMD EPYC).", "Together these used 9.5 vCPU-hours."]}}